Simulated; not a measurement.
{"formula": "Cu2BeSiTe4", "space_group": "I-42m", "property": "point defect", "of": {"defect": "Mg on Cu's site"}, "method": {"name": "r²SCAN+rVV10 supercell at one k-point, searched from several starting structures in PBEsol, corrected for its size, and set against HSE06's band edges", "program": "VASP 6.6.1, with our DFT code for the band edges and the permittivity, and pydefect 0.10.1 for the correction", "known_error": "Twenty donors' levels were 0.15 eV from measured ones on average, but the seven deeper than 0.1 eV were 0.4 off and the worst 1.4; formation energies were 0.5 eV off for Schottky and Frenkel pairs, nearly all in halides, and a like calculation of neutral oxygen vacancies was 0.8 eV off."}, "notes": ["Charges from +1 to −1 were calculated, in a supercell of 48 atoms whose images lie 10.9 Å apart. There, at one mean-value k-point, away from Γ, VASP relaxed eleven defect structures with PBEsol, and then, with r²SCAN+rVV10, the best at each charge that the defect held. A relaxation stops, often at its first step in the second functional, once it is predicted to gain under 4 meV more in the first or 8 meV in the second, and that gain is counted. One that runs out of steps may have up to 50 meV left. The size correction (after Kumagai and Oba) uses a static permittivity of 11.9 to 12.0 by axis.", "Only the nearest neighbours are listed, so longer bonds may be left out.", "The remaining notes are on the crystal's structure and ground state.", "The ground state's two gaps alone don't show whether spin–orbit coupling has inverted the bands.", "r²SCAN+rVV10 puts Cu's and Ag's filled d levels too high, so such a compound's gap is typically 0.6 to 1.1 eV too narrow, and can close.", "With spin–orbit coupling a gap in r²SCAN+rVV10 is usually too narrow, unless the bands are inverted, so it needn't be nearer the real one than the gap without."], "caution": "Some of these results are doubtful; see the notes after them.", "structure": {"cell": {"a": 5.786, "c": 11.838}, "sites": [["Cu", "4d", 0, 0.5, 0.25], ["Be", "2a", 0, 0, 0], ["Si", "2b", 0, 0, 0.5], ["Te", "8i", 0.244, 0.244, 0.1245]], "relaxed_in": "r²SCAN+rVV10", "starting_structure": "a calculated one, made by putting other elements into a structure from the Materials Project or the Crystallography Open Database and relaxing it with the learned potential PET-OMat"}, "values": {"host_band_gap_eV": 0.82, "stable_charges": [1, 0], "further_charges_may_be_stable": true, "transition_levels": [{"charges": "+1/0", "above_valence_band_eV": null, "below_conduction_band_eV": null}], "formation_energy_with_fermi_level_at_valence_band_top_eV": {"+1": 0.64, "0": null}, "formation_energy_with_fermi_level_in_mid_gap_eV": 1.05, "growth_for_these_energies": {"favours_the_defect": "most", "chemical_potentials_from_elements_at_0_K_eV": {"Mg": -1.91, "Cu": -0.1}, "in_equilibrium_with": ["the phases into which the crystal would decompose, in its place", "solid Cu₄Si from our own calculations", "solid Si₂Te₃ from our own calculations", "solid Cu₃SiTe₄ from Alexandria", "solid MgTe from the Materials Project"]}}, "ground_state": {"method": "r²SCAN+rVV10", "program": "our DFT code", "energy_above_hull_meV_per_atom": 33, "magnetic_order": "none"}, "notes_on_the_results": {"notes": ["Aligned by the mean electrostatic potential, HSE06's valence-band top lies 0.42 eV below r²SCAN+rVV10's, and its conduction-band bottom 0.08 eV above r²SCAN+rVV10's, whose gap is 0.31 eV with the supercell's settings. These values leave out spin–orbit coupling, which narrows the ground state's gap by 0.16 eV. Unless it is said below, a deep level stays put while those edges move, so its depth changes by that edge's shift.", "The level (+1/0) isn't settled: at a charge of 0, the search for a trapped electron found only one that has at most a quarter of its orbital on any one atom, and whose depth this method can't give. It isn't known whether the defect can turn negative.", "At a charge of +1, it has 4 Te at 2.69 Å, where Cu had 4 Te at 2.53 Å.", "These energies put the crystal 33 meV per atom above its competing phases of other formulas, so it is taken as level with them, which narrows the chemical potentials' range or fixes them.", "At a charge of −1 the extra electrons spread widely from each of the search's usual starting structures that settled in PBEsol, whose conduction band lies too low. So four distorted starting structures were relaxed again at a k-point where that band lies 0.06 eV higher. None gave a settled structure with those electrons localised in the gap. A DX centre isn't ruled out.", "These further numbers aren't settled. By r²SCAN+rVV10's own states, at +1, 0 and −1, (+1/0) lies 0.13 eV inside the conduction band. A carrier in a wide orbital is counted from its band edge there, and moves with it from r²SCAN to HSE06. The energy of an electron in a wide orbital depends on the cell. At its one k-point, the perfect crystal's lowest empty level lies 0.49 eV above the conduction-band bottom. At a charge of 0 the search for a trapped electron found one that is bound by 0.06 eV, but only 13% of it lies on its leading atom. The distortion that traps the electron costs 0.23 eV, so that its light would peak at 0.52 eV.", "These numbers aren't settled, and are only for information. With the Fermi level at the valence-band top, the formation energy came out at 1.43 eV or less at a charge of 0. A bound isn't a run's energy, but that of the next charge with a weakly bound carrier added.", "With the Fermi level at the valence-band top, the formation energy is 2.81 eV at a charge of −1. By these runs that charge is never stable, and in a larger cell the defect may not keep it."]}, "run_times": {"this_property": ["Our DFT code, r²SCAN single point, 2 runs (8 atoms): 6 s (75 k-points) and 17 s (200 k-points) on 4 vCPUs.", "Our DFT code, r²SCAN single point with band energies, 3 runs (8 atoms): from 8 s (5×5×5 k-mesh, bands at 4 k-points) to 18 s (147 k-points, bands at 71 k-points) on 4 vCPUs, summing to 35 s.", "Our DFT code, HSE06 single point with band energies (8 atoms, 75 k-points, bands at 3 k-points): 89 s on 16 vCPUs (AMD EPYC).", "Our DFT code, HSE06 single point (8 atoms, 75 k-points): 22 s on 16 vCPUs (AMD EPYC).", "Our DFT code, r²SCAN DFPT Γ-point phonons, permittivity and Born charges with their ground state (8 atoms, 200 k-points, further k-points of its own for the field's response): 2.7 min on 4 vCPUs (AMD EPYC 9R45).", "pydefect, finite-size charge corrections, 16 runs: 1 to 2 s each on 4 vCPUs (AMD EPYC), summing to 31 s.", "Its runs, timed or not, include those on the perfect crystal, and any on an element, but not those behind its hull of competing phases."]}}